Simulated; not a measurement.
{"formula": "Hf3Cu4", "space_group": "I4/mmm", "property": "electric field gradients and quadrupole couplings", "method": {"name": "r²SCAN", "program": "dft", "known_error": "In our tests on 74 crystals, none a known magnet or with a U, 83 quadrupole couplings lay typically 10% from the measured ones, but small ones can be far off, and in four salts with nearly degenerate d orbitals Fe's Mössbauer splittings were mostly 1.6 to 3 times too large."}, "notes": ["The gradients are for atoms at rest. Vzz is the tensor's principal value of largest size. A coupling is the size of eQVzz/h, for the isotope's tabulated quadrupole moment Q (Stone, IAEA, INDC(NDS)-0833, 2021). A site's number counts its element's sites in the structure's order.", "Spin–orbit coupling is left out, which can move the gradients at and beside Hf. In our tests it moved some heavy elements' by next to nothing, and Bi's in Bi₂Se₃ by over half.", "The gradients are those of the magnetic state, whose order, uneven filling of the orbitals or slight distortion can give a site a gradient or an asymmetry that the structure's symmetry forbids. Where it makes a site's atoms differ, the largest is given. An NQR line leaves out the hyperfine field of that order, which would split it."], "caution": "Some of these results are doubtful; see the notes after them.", "values": {"sites": {"Hf1": {"Vzz_1e21_V_per_m2": 8.14, "asymmetry": 0.0, "isotope": "177Hf", "quadrupole_coupling_size_MHz": 664, "highest_NQR_line_MHz": 142}, "Hf2": {"Vzz_1e21_V_per_m2": 13.5, "asymmetry": 0.0, "isotope": "177Hf", "quadrupole_coupling_size_MHz": 1097, "highest_NQR_line_MHz": 235}, "Cu1": {"Vzz_1e21_V_per_m2": 0.33, "asymmetry": 0.0, "Vzz_axis": "along c (towards a neighbouring Hf)", "isotope": "63Cu", "quadrupole_coupling_size_MHz": 1.76, "highest_NQR_line_MHz": 0.878}, "Cu2": {"Vzz_1e21_V_per_m2": 1.66, "asymmetry": 0.0, "Vzz_axis": "along c (towards a neighbouring Hf)", "isotope": "63Cu", "quadrupole_coupling_size_MHz": 8.82, "highest_NQR_line_MHz": 4.41}}}, "structure": {"cell": {"a": 3.262, "c": 20.934}, "sites": [["Hf", "2a", 0, 0, 0], ["Hf", "4e", 0, 0, 0.2971], ["Cu", "4e", 0, 0, 0.129], ["Cu", "4e", 0, 0, 0.4293]], "relaxed_in": "r²SCAN", "starting_structure": "a calculated one, made by putting other elements into a structure from the Materials Project or the Crystallography Open Database and relaxing it with the learned potential PET-OMat"}, "ground_state": {"method": "r²SCAN", "program": "dft", "energy_above_hull_meV_per_atom": 38, "magnetic_order": "ferromagnetic", "kind_of_order_is_decided_in_this_method": false}, "notes_on_the_results": {"notes": ["At Cu1, a coarser mesh of k-points changes the gradient by 6%.", "By Löwdin's projections, Cu1's d orbitals hold 9.68 electrons, and dxy + dx²−y² − (dxz + dyz)/2 − dz² is +0.04, with z along the axis of Vzz; Cu2's d orbitals hold 9.67 electrons, and dxy + dx²−y² − (dxz + dyz)/2 − dz² is +0.03, with z along the axis of Vzz. These counts move charge from anions to cations, so they compare only between sites with like neighbours, and to about 0.03 electron. A positive imbalance makes Vzz more positive, but uneven p orbitals, which aren't counted, often outweigh it.", "At Hf1 and Hf2, a coarser mesh of k-points may change the gradient by up to a quarter, or by 0.04 × 10²¹ V/m² where it is small.", "The remaining notes are on the crystal's structure and ground state.", "The magnetic order is undecided, since a rougher run with opposed spins, which are slight within the atomic spheres, ended near or below parallel spins and wasn't followed up. DFT often gives a metal weak moments that the real one lacks, so this one's may not be real."]}, "run_times": {"this_property": ["r²SCAN single point with electric field gradients, 2 runs (7 atoms, spin-polarised): 43 s (1,600 k-points) and 1.9 min (3,888 k-points) on 16 vCPUs (Intel Xeon).", "r²SCAN single point (7 atoms, 1,125 k-points, spin-polarised): 2.0 min on 4 vCPUs (Intel Xeon).", "Together these used 49 vCPU-minutes."]}}